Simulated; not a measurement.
{"formula": "ZrPtSi2", "space_group": "Cmcm", "property": "optical response and colour of a metal", "method": {"name": "r²SCAN", "program": "dft", "known_error": "In our tests on 21 metals, its reflectance near 633 nm missed the measured one by 4 percentage points in the median, but by 19 to 28 in copper, TiN and AuAl₂, and in an earlier test by 38 in VN."}, "notes": ["The spectrum is that of independent particles, without local fields or spin–orbit coupling. The free electrons' damping isn't calculated, but taken as 0.1 eV. The transitions between bands are smeared by 0.1 eV, and their lifetimes, which would smooth peaks and dips, are left out.", "A reflectance is a flat surface's at normal incidence, and the colour is that of its mirror reflection in daylight. They and ε are means over polarisations. The film is free-standing and has that mean ε, and the sunlight is AM1.5G. The sphere is far smaller than the wavelength, and a value for a range is a mean over photon energy.", "The lowest plasmon is taken as the first energy at which ε₁ rises through zero with an ε₂ under 2, or under 5 if that zero is sharp. The strongest peak of energy loss can lie far higher. Over 8 eV ε₁ often grazes zero, so the plasmon can be many eV wide, and another zero could have counted. Its energy hasn't been tested against measurement."], "structure": {"cell": {"a": 3.758, "b": 17.844, "c": 3.918}, "sites": [["Zr", "4c", 0, 0.0812, 0.25], ["Pt", "4c", 0, 0.3322, 0.25], ["Si", "4c", 0, 0.464, 0.25], ["Si", "4c", 0, 0.7473, 0.25]], "relaxed_in": "r²SCAN", "starting_structure": "a calculated one from the Alexandria database"}, "values": {"unscreened_plasma_energy_of_free_electrons_eV": 3.33, "least_unscreened_plasma_energy_over_polarisations_eV": 2.85, "polarisation_of_plasmon_and_onset": "along a", "lowest_plasmon_eV": 19.48, "interband_onset_eV": null, "reflectance_percent": {"450 nm": 50, "550 nm": 54, "633 nm": 59, "650 nm": 59}, "permittivity_at_633_nm": {"ε1": 0.2, "ε2": 24}, "interband_ε2": {"0.5 eV": 55, "0.75 eV": 45, "1 eV": 34, "1.25 eV": 31, "1.5 eV": 26, "2 eV": 23, "3 eV": 14, "5 eV": 9.6}, "colour_CIELAB": {"L*": 79, "a*": 3, "b*": 5, "C*": 5}, "sunlight_absorbed_by_an_opaque_piece_percent": 43, "daylight_through_a_10_nm_film_percent": 23, "width_of_hyperbolic_range_eV": 0.0, "absorption_of_a_small_sphere_in_water_um2_per_um3": {"400 to 700 nm": 14, "700 to 1350 nm": 4.2}, "mean_interband_ε2_from_800_to_2500_nm": 37}, "ground_state": {"method": "r²SCAN", "program": "dft", "energy_above_hull_meV_per_atom": 42, "magnetic_order": "none"}, "notes_on_the_results": {"notes": ["The free electrons' plasma energy is 3.33 eV (3.7 along a, 2.9 along b and 3.4 along c). The plasmon is given for light polarised along a, where the crystal conducts best. That polarisation's ε₁ first rises through zero at 0.91 eV, but with an ε₂ of 45 that is too damped to count as a plasmon. The lowest zero that is sharp, or has little loss, is the plasmon at 19.48 eV.", "For light polarised along a, the ε₂ of the transitions between bands is already over 1 at 0.3 eV, the lowest energy that is looked at, so no onset is given. A clear window, in which it stays under 1 just above the plasmon, is looked for only where the plasmon lies under 5 eV.", "At 633 nm, by axis, ε is −9.5 + 19i along a, 13 + 26i along b and −3.0 + 26i along c. Depending on the polarisation, it reflects 64% along a, 53% along b and 60% along c, a contrast of 11 points.", "The absorption of a small sphere of it in water has no strong, clear peak between 0.5 and 5 eV, but rises to 45 μm² per μm³ by 5 eV. The sphere's plasmon needs ε₁ near −3.5 and a small ε₂.", "From 0.58 eV to 2.96 eV, ε₁ is negative for one polarisation and positive for another, and that is the widest of several such stretches. But to count as hyperbolic it has to be larger in size than ε₂ in both, and no such range is 0.05 eV wide. Within that stretch it comes nearest at 1.92 eV, where ε is −11 + 20i along a, 14 + 26i along b and −1.9 + 27i along c."]}, "run_times": {"this_property": ["r²SCAN single point with independent-particle optics (8 atoms, 480 k-points, 240-point k-mesh for the optics, 99 bands, k·p interpolation between the k-points): 60 s on 4 vCPUs (AMD EPYC)."]}}